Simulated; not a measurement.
{"formula": "BaSiAs2", "space_group": "I-42d", "property": "Bader charges", "method": {"name": "r²SCAN+rVV10, with Bader's analysis of the density", "program": "our DFT code", "known_error": "In our tests on over 100 crystals, our DFT code's and VASP's mean charges of an element differed by 0.01 e in the median, and by about 0.3 e at most, in perchlorates, where our DFT code's match a calculation with all the electrons."}, "notes": ["A Bader charge is not an oxidation state: in a salt it's usually smaller, and in an alloy it also counts how the atoms share the space.", "Our own script averages the atoms' charges, and gives any maximum of the density on a bond between two like atoms of a non-metal or metalloid to those atoms."], "caution": "The crystal's structure or ground state is in some doubt; see the notes after the results.", "structure": {"cell": {"a": 7.331, "c": 7.954}, "sites": [["Ba", "4a", 0, 0, 0], ["Si", "4b", 0, 0, 0.5], ["As", "8d", 0.3483, 0.25, 0.125]], "relaxed_in": "r²SCAN+rVV10", "starting_structure": "a calculated one from the Alexandria database"}, "values": {"mean_charges_e": {"Ba": 1.36, "Si": 1.16, "As": -1.26}, "mean_basin_volumes_Å3": {"Ba": 27.8, "Si": 14.3, "As": 32.4}}, "ground_state": {"method": "r²SCAN+rVV10", "program": "our DFT code", "energy_above_hull_meV_per_atom": 23, "magnetic_order": "none"}, "notes_on_the_results": {"notes": ["The remaining notes are on the crystal's structure and ground state.", "The crystal lies 23 meV per atom above another structure of this formula, one from Alexandria in space group C2/c.", "At its size, the gap in r²SCAN+rVV10 is typically 20 to 40% too narrow, by our tests, and can be under half the real one."]}, "run_times": {"this_property": ["Our DFT code, r²SCAN+rVV10 single point with Bader charges (8 atoms, 192 k-points): 21 s on 4 vCPUs (AMD EPYC)."]}}